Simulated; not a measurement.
{"material": "amorphous Ga₀.₆Dy₀.₄O₁.₅ on GaN", "family": "amorphous insulators on GaN and silicon carbide", "design": {"channel": "GaN", "host": "Ga", "guest": "Dy", "share": 0.4, "nitrogen": 0}, "what": "one periodic stack of amorphous Ga₀.₆Dy₀.₄O₁.₅ and GaN(0001), with two interfaces", "formula": "Dy19Ga149H18N120O81", "method": "Quenched from the melt with the learned potential PET-MAD, and partly relaxed in r²SCAN (our DFT code) with the channel's inner planes held. The barriers use this stack's line-up, HSE06 edges for the channel, and dielectric-dependent PBE0 edges for the vibrating glass. The channel is two mirrored halves, whose backs are capped with hydrogen and face each other across a gap.", "check_against_measurements": {"summary": "Barriers for holes were compared with 18 photoemission values from three groups, mostly of simple oxides on GaN. A change of insulator within one group's values was 0.63 eV off, against 1.03 eV for predicting no change, but among the metal oxides alone it was hardly better than predicting no change. Barriers for electrons failed the same check (1.6 eV off, no better than no change), and oxynitrides, the interface's own dipole and the other properties are unchecked.", "properties": {"barrier for holes": {"bar": "missed, with an error in a change of 0.63 eV, where 0.5 was allowed and predicting no change gives 1.03", "least_change_taken_as_resolved": "0.65 eV"}}, "failed": {"barrier for electrons": "an error in a change of 1.63 eV, against a bar of 0.50 and 1.60 for predicting no change"}}, "known_limit": "Against 12 measured cases on GaN and SiC, ten of this method's conduction edges were within about 0.8 eV, as often high as low. MgO's was about 3 eV too low, and that of an oxide of Al and Ti 1.5 eV too high. So a change in the barrier for electrons between insulators was no better than predicting none. Where our DFT code holds a lanthanide's 4f shell in the core, it uses pslibrary's PAW files with an added f projector. That projector was set by agreement with VASP, so a repeat in VASP isn't wholly independent.", "caveats": ["The learned potential treated Dy as Y. DFT has Dy with its 4f shell in the core, so the edges leave out any 4f levels.", "By our own rule, a cell is partly crystallised if its cations' strongest Bragg peak is over half a perfect crystal's. Glassy ones have 0.15 to 0.4 of it, and some lie between.", "The hybrid's gaps of these glasses can miss those of real films by about 2 eV either way. Silica's is 9.9 eV against a measured 8.9 (Afanas'ev and Stesmans, 2000), and MgO's barriers on GaN are 2.3 eV for holes and 0.1 for electrons, against a measured 1.2 and 2.8 (Supardan and colleagues, 2019)."], "against_photoemission": "This very pair wasn't compared. In the check's Ga₂O₃ on GaN, the insulator's conduction edge over the channel's valence edge is 0.38 eV below one group's measured value, and the barrier for holes is within 0.1 eV of one group's measured value. This design may miss by another amount.", "quench_ps": 14.1, "partly_crystallised": false, "strongest_bragg_peak_of_the_cations": 0.196, "barriers_ev": {"electrons": 1.057, "holes": 1.001}, "r2scan_gap_at_one_k_point_ev": 2.379, "largest_force_left_ev_angstrom": 0.212, "structure_from_learned_potential": {"lattice_angstrom": [[9.567, 5.524, 0.0], [-9.567, 5.524, 0.0], [0.0, 0.0, 46.729]], "sites_fractional": [["Ga", 0.9966, 0.4955, 0.599], ["Ga", 0.1645, 0.8275, 0.5988], ["Ga", 0.9982, 0.995, 0.6001], ["Ga", 0.1659, 0.3339, 0.6017], ["Ga", 0.3333, 0.6668, 0.6004], ["Ga", 0.332, 0.164, 0.6008], ["Ga", 0.503, 0.4983, 0.602], ["Ga", 0.6599, 0.8272, 0.5982], ["Ga", 0.4949, 0.9969, 0.6014], ["Ga", 0.6675, 0.3285, 0.6004], ["Ga", 0.8343, 0.6634, 0.5993], ["Ga", 0.8296, 0.1579, 0.6004], ["N", 0.1649, 0.6607, 0.586], ["N", 0.3296, 0.9975, 0.5864], ["N", 0.1654, 0.1664, 0.5877], ["N", 0.3365, 0.4997, 0.5878], ["N", 0.4958, 0.8333, 0.5861], ["N", 0.5004, 0.3311, 0.5876], ["N", 0.6664, 0.6619, 0.5866], ["N", 0.831, 0.9937, 0.5863], ["N", 0.6636, 0.1604, 0.5868], ["N", 0.8305, 0.4949, 0.5859], ["N", 0.999, 0.8296, 0.5859], ["N", 0.9973, 0.3278, 0.5871], ["Ga", 0.1667, 0.6659, 0.5445], ["Ga", 0.3333, 0.0001, 0.5448], ["Ga", 0.1668, 0.167, 0.5454], ["Ga", 0.3341, 0.5002, 0.5455], ["Ga", 0.499, 0.8339, 0.5446], ["Ga", 0.5002, 0.3334, 0.5454], ["Ga", 0.6664, 0.6654, 0.5448], ["Ga", 0.8333, 0.9995, 0.5447], ["Ga", 0.6661, 0.1656, 0.5451], ["Ga", 0.8328, 0.4991, 0.5445], ["Ga", 0.9999, 0.833, 0.5445], ["Ga", 0.9999, 0.3323, 0.5451], ["N", 0.0, 0.5, 0.5312], ["N", 0.1667, 0.8333, 0.5312], ["N", 0.0, 0.0, 0.5312], ["N", 0.1667, 0.3333, 0.5312], ["N", 0.3333, 0.6667, 0.5312], ["N", 0.3333, 0.1667, 0.5312], ["N", 0.5, 0.5, 0.5312], ["N", 0.6667, 0.8333, 0.5312], ["N", 0.5, 0.0, 0.5312], ["N", 0.6667, 0.3333, 0.5312], ["N", 0.8333, 0.6667, 0.5312], ["N", 0.8333, 0.1667, 0.5312], ["Ga", 0.0, 0.5, 0.4893], ["Ga", 0.1667, 0.8333, 0.4893], ["Ga", 0.0, 0.0, 0.4893], ["Ga", 0.1667, 0.3333, 0.4893], ["Ga", 0.3333, 0.6667, 0.4893], ["Ga", 0.3333, 0.1667, 0.4893], ["Ga", 0.5, 0.5, 0.4893], ["Ga", 0.6667, 0.8333, 0.4893], ["Ga", 0.5, 0.0, 0.4893], ["Ga", 0.6667, 0.3333, 0.4893], ["Ga", 0.8333, 0.6667, 0.4893], ["Ga", 0.8333, 0.1667, 0.4893], ["N", 0.1667, 0.6667, 0.4756], ["N", 0.3333, 1.0, 0.4756], ["N", 0.1667, 0.1667, 0.4756], ["N", 0.3333, 0.5, 0.4756], ["N", 0.5, 0.8333, 0.4756], ["N", 0.5, 0.3333, 0.4756], ["N", 0.6667, 0.6667, 0.4756], ["N", 0.8333, 1.0, 0.4756], ["N", 0.6667, 0.1667, 0.4756], ["N", 0.8333, 0.5, 0.4756], ["N", 0.0, 0.8333, 0.4756], ["N", 1.0, 0.3333, 0.4756], ["Ga", 0.1667, 0.6667, 0.4337], ["Ga", 0.3333, 1.0, 0.4337], ["Ga", 0.1667, 0.1667, 0.4337], ["Ga", 0.3333, 0.5, 0.4337], ["Ga", 0.5, 0.8333, 0.4337], ["Ga", 0.5, 0.3333, 0.4337], ["Ga", 0.6667, 0.6667, 0.4337], ["Ga", 0.8333, 1.0, 0.4337], ["Ga", 0.6667, 0.1667, 0.4337], ["Ga", 0.8333, 0.5, 0.4337], ["Ga", 0.0, 0.8333, 0.4337], ["Ga", 1.0, 0.3333, 0.4337], ["N", 0.0, 0.5, 0.42], ["N", 0.1667, 0.8333, 0.42], ["N", 0.0, 0.0, 0.42], ["N", 0.1667, 0.3333, 0.42], ["N", 0.3333, 0.6667, 0.42], ["N", 0.3333, 0.1667, 0.42], ["N", 0.5, 0.5, 0.42], ["N", 0.6667, 0.8333, 0.42], ["N", 0.5, 0.0, 0.42], ["N", 0.6667, 0.3333, 0.42], ["N", 0.8333, 0.6667, 0.42], ["N", 0.8333, 0.1667, 0.42], ["Ga", 0.0, 0.5, 0.3781], ["Ga", 0.1667, 0.8333, 0.3781], ["Ga", 0.0, 0.0, 0.3781], ["Ga", 0.1667, 0.3333, 0.3781], ["Ga", 0.3333, 0.6667, 0.3781], ["Ga", 0.3333, 0.1667, 0.3781], ["Ga", 0.5, 0.5, 0.3781], ["Ga", 0.6667, 0.8333, 0.3781], ["Ga", 0.5, 0.0, 0.3781], ["Ga", 0.6667, 0.3333, 0.3781], ["Ga", 0.8333, 0.6667, 0.3781], ["Ga", 0.8333, 0.1667, 0.3781], ["N", 0.1667, 0.6667, 0.3644], ["N", 0.3333, 1.0, 0.3644], ["N", 0.1667, 0.1667, 0.3644], ["N", 0.3333, 0.5, 0.3644], ["N", 0.5, 0.8333, 0.3644], ["N", 0.5, 0.3333, 0.3644], ["N", 0.6667, 0.6667, 0.3644], ["N", 0.8333, 1.0, 0.3644], ["N", 0.6667, 0.1667, 0.3644], ["N", 0.8333, 0.5, 0.3644], ["N", 0.0, 0.8333, 0.3644], ["N", 1.0, 0.3333, 0.3644], ["H", 0.3333, 1.0, 0.3426], ["H", 0.1667, 0.1667, 0.3426], ["H", 0.3333, 0.5, 0.3426], ["H", 0.5, 0.8333, 0.3426], ["H", 0.6667, 0.6667, 0.3426], ["H", 0.6667, 0.1667, 0.3426], ["H", 0.8333, 0.5, 0.3426], ["H", 0.0, 0.8333, 0.3426], ["H", 1.0, 0.3333, 0.3426], ["Ga", 0.0085, 0.5045, 0.9992], ["Ga", 0.1645, 0.8383, 0.9951], ["Ga", 0.9995, 0.0084, 0.0005], ["Ga", 0.1669, 0.3368, 0.0002], ["Ga", 0.3371, 0.6713, 0.0005], ["Ga", 0.3289, 0.1672, 0.9991], ["Ga", 0.5004, 0.5021, 0.0075], ["Ga", 0.6717, 0.84, 0.0011], ["Ga", 0.4978, 0.0031, 0.0011], ["Ga", 0.6682, 0.3359, 0.0005], ["Ga", 0.8328, 0.6682, 0.9977], ["Ga", 0.8302, 0.1733, 0.0008], ["N", 0.1706, 0.6754, 0.0126], ["N", 0.3284, 0.0006, 0.0131], ["N", 0.1694, 0.1729, 0.0143], ["N", 0.3335, 0.5021, 0.0144], ["N", 0.5027, 0.8375, 0.0138], ["N", 0.4988, 0.3337, 0.0139], ["N", 0.6685, 0.6691, 0.0139], ["N", 0.8335, 0.0071, 0.0148], ["N", 0.6632, 0.1693, 0.0148], ["N", 0.8379, 0.5041, 0.0121], ["N", 0.9972, 0.8364, 0.0118], ["N", 0.0026, 0.3384, 0.0146], ["Ga", 0.1668, 0.6688, 0.0547], ["Ga", 0.3315, 0.9991, 0.0548], ["Ga", 0.1674, 0.1676, 0.0556], ["Ga", 0.3313, 0.4998, 0.0566], ["Ga", 0.5004, 0.8341, 0.0556], ["Ga", 0.4995, 0.331, 0.0562], ["Ga", 0.6693, 0.6687, 0.0563], ["Ga", 0.834, 0.0015, 0.0559], ["Ga", 0.6665, 0.1666, 0.056], ["Ga", 0.8347, 0.5009, 0.0547], ["Ga", 0.0006, 0.8339, 0.0543], ["Ga", 0.0002, 0.3341, 0.0557], ["N", 0.0, 0.5, 0.0693], ["N", 0.1667, 0.8333, 0.0693], ["N", 0.0, 0.0, 0.0693], ["N", 0.1667, 0.3333, 0.0693], ["N", 0.3333, 0.6667, 0.0693], ["N", 0.3333, 0.1667, 0.0693], ["N", 0.5, 0.5, 0.0693], ["N", 0.6667, 0.8333, 0.0693], ["N", 0.5, 0.0, 0.0693], ["N", 0.6667, 0.3333, 0.0693], ["N", 0.8333, 0.6667, 0.0693], ["N", 0.8333, 0.1667, 0.0693], ["Ga", 0.0, 0.5, 0.1112], ["Ga", 0.1667, 0.8333, 0.1112], ["Ga", 0.0, 0.0, 0.1112], ["Ga", 0.1667, 0.3333, 0.1112], ["Ga", 0.3333, 0.6667, 0.1112], ["Ga", 0.3333, 0.1667, 0.1112], ["Ga", 0.5, 0.5, 0.1112], ["Ga", 0.6667, 0.8333, 0.1112], ["Ga", 0.5, 0.0, 0.1112], ["Ga", 0.6667, 0.3333, 0.1112], ["Ga", 0.8333, 0.6667, 0.1112], ["Ga", 0.8333, 0.1667, 0.1112], ["N", 0.1667, 0.6667, 0.1249], ["N", 0.3333, 1.0, 0.1249], ["N", 0.1667, 0.1667, 0.1249], ["N", 0.3333, 0.5, 0.1249], ["N", 0.5, 0.8333, 0.1249], ["N", 0.5, 0.3333, 0.1249], ["N", 0.6667, 0.6667, 0.1249], ["N", 0.8333, 1.0, 0.1249], ["N", 0.6667, 0.1667, 0.1249], ["N", 0.8333, 0.5, 0.1249], ["N", 0.0, 0.8333, 0.1249], ["N", 1.0, 0.3333, 0.1249], ["Ga", 0.1667, 0.6667, 0.1667], ["Ga", 0.3333, 1.0, 0.1667], ["Ga", 0.1667, 0.1667, 0.1667], ["Ga", 0.3333, 0.5, 0.1667], ["Ga", 0.5, 0.8333, 0.1667], ["Ga", 0.5, 0.3333, 0.1667], ["Ga", 0.6667, 0.6667, 0.1667], ["Ga", 0.8333, 1.0, 0.1667], ["Ga", 0.6667, 0.1667, 0.1667], ["Ga", 0.8333, 0.5, 0.1667], ["Ga", 0.0, 0.8333, 0.1667], ["Ga", 1.0, 0.3333, 0.1667], ["N", 0.0, 0.5, 0.1804], ["N", 0.1667, 0.8333, 0.1804], ["N", 0.0, 0.0, 0.1804], ["N", 0.1667, 0.3333, 0.1804], ["N", 0.3333, 0.6667, 0.1804], ["N", 0.3333, 0.1667, 0.1804], ["N", 0.5, 0.5, 0.1804], ["N", 0.6667, 0.8333, 0.1804], ["N", 0.5, 0.0, 0.1804], ["N", 0.6667, 0.3333, 0.1804], ["N", 0.8333, 0.6667, 0.1804], ["N", 0.8333, 0.1667, 0.1804], ["Ga", 0.0, 0.5, 0.2223], ["Ga", 0.1667, 0.8333, 0.2223], ["Ga", 0.0, 0.0, 0.2223], ["Ga", 0.1667, 0.3333, 0.2223], ["Ga", 0.3333, 0.6667, 0.2223], ["Ga", 0.3333, 0.1667, 0.2223], ["Ga", 0.5, 0.5, 0.2223], ["Ga", 0.6667, 0.8333, 0.2223], ["Ga", 0.5, 0.0, 0.2223], ["Ga", 0.6667, 0.3333, 0.2223], ["Ga", 0.8333, 0.6667, 0.2223], ["Ga", 0.8333, 0.1667, 0.2223], ["N", 0.1667, 0.6667, 0.236], ["N", 0.3333, 1.0, 0.236], ["N", 0.1667, 0.1667, 0.236], ["N", 0.3333, 0.5, 0.236], ["N", 0.5, 0.8333, 0.236], ["N", 0.5, 0.3333, 0.236], ["N", 0.6667, 0.6667, 0.236], ["N", 0.8333, 1.0, 0.236], ["N", 0.6667, 0.1667, 0.236], ["N", 0.8333, 0.5, 0.236], ["N", 0.0, 0.8333, 0.236], ["N", 1.0, 0.3333, 0.236], ["H", 0.3333, 1.0, 0.2578], ["H", 0.1667, 0.1667, 0.2578], ["H", 0.3333, 0.5, 0.2578], ["H", 0.5, 0.8333, 0.2578], ["H", 0.6667, 0.6667, 0.2578], ["H", 0.6667, 0.1667, 0.2578], ["H", 0.8333, 0.5, 0.2578], ["H", 0.0, 0.8333, 0.2578], ["H", 1.0, 0.3333, 0.2578], ["O", 0.3349, 0.6791, 0.6402], ["Ga", 0.6705, 0.1783, 0.8898], ["O", 0.3407, 0.1674, 0.6407], ["Ga", 0.2953, 0.1759, 0.723], ["O", 0.4961, 0.3297, 0.8072], ["O", 0.2899, 0.3412, 0.7198], ["O", 0.2815, 0.7561, 0.7391], ["O", 0.8226, 0.3154, 0.75], ["Ga", 0.3431, 0.9979, 0.8696], ["O", 0.167, 0.6593, 0.8479], ["O", 0.1463, 0.8573, 0.9563], ["O", 0.5212, 0.1966, 0.9094], ["Dy", 0.1426, 0.3207, 0.8774], ["O", 0.3088, 0.7622, 0.9139], ["Ga", 0.1373, 0.1083, 0.8343], ["Ga", 0.8194, 0.2831, 0.6602], ["O", 0.5009, 0.8418, 0.6845], ["Ga", 0.5552, 0.725, 0.78], ["O", 0.7372, 0.4832, 0.6918], ["O", 0.9062, 0.2053, 0.8024], ["O", 0.2316, 0.8303, 0.7968], ["O", 0.2171, 0.2981, 0.8284], ["O", 0.1569, 0.8085, 0.6383], ["O", 0.7937, 0.3658, 0.8951], ["O", 0.2285, 0.0085, 0.8418], ["Ga", 0.5743, 0.6506, 0.8775], ["O", 0.6834, 0.7108, 0.6838], ["Ga", 0.1555, 0.7858, 0.9211], ["O", 0.0373, 0.5261, 0.9594], ["O", 0.9831, 0.6256, 0.7371], ["O", 0.5737, 0.048, 0.7382], ["Dy", 0.0296, 0.2301, 0.7139], ["O", 0.6525, 0.3321, 0.9614], ["O", 0.501, 0.1773, 0.8581], ["O", 0.727, 0.1077, 0.8566], ["O", 0.6893, 0.904, 0.7938], ["O", 0.8717, 0.8133, 0.7629], ["Ga", 0.5073, 0.1674, 0.6599], ["Dy", 0.9355, 0.5348, 0.8615], ["O", 0.7678, 0.3614, 0.8301], ["Dy", 0.8252, 0.9853, 0.8871], ["O", 0.3367, 0.1697, 0.9595], ["O", 0.3939, 0.5955, 0.8639], ["Dy", 0.8143, 0.9481, 0.6633], ["O", 0.9948, 0.0794, 0.8569], ["Ga", 0.9821, 0.1988, 0.9483], ["O", 0.6728, 0.309, 0.6402], ["Ga", 0.4697, 0.2978, 0.8838], ["O", 0.4087, 0.7039, 0.8061], ["Dy", 0.3356, 0.5757, 0.7301], ["Ga", 0.8579, 0.258, 0.8347], ["O", 0.0857, 0.5119, 0.7914], ["Ga", 0.3393, 0.8281, 0.6633], ["O", 0.5462, 0.7111, 0.7425], ["Dy", 0.7566, 0.1019, 0.7687], ["O", 0.2881, 0.2399, 0.8918], ["O", 0.3502, 0.5457, 0.6834], ["Ga", 0.2882, 0.6755, 0.8781], ["Dy", 0.3308, 0.3396, 0.6711], ["O", 0.6459, 0.4797, 0.7477], ["O", 0.6239, 0.7338, 0.9122], ["Ga", 0.4899, 0.3852, 0.7696], ["O", 0.1881, 0.5003, 0.9043], ["Ga", 0.1131, 0.8512, 0.8204], ["Ga", 0.6205, 0.0032, 0.7038], ["Ga", 0.4979, 0.171, 0.9479], ["O", 0.4363, 0.2104, 0.7509], ["Dy", 0.8481, 0.48, 0.9353], ["O", 0.5659, 0.0831, 0.8002], ["O", 0.9973, 0.6416, 0.9049], ["Ga", 0.1962, 0.5266, 0.9427], ["Dy", 0.643, 0.3036, 0.7235], ["O", 0.6675, 0.031, 0.9092], ["Dy", 0.157, 0.9773, 0.6669], ["O", 0.6204, 0.627, 0.8011], ["O", 0.9434, 0.7192, 0.8329], ["O", 0.012, 0.0579, 0.9631], ["O", 0.991, 0.9759, 0.6391], ["O", 0.1107, 0.4213, 0.7417], ["Dy", 0.1217, 0.3275, 0.7856], ["O", 0.5217, 0.5032, 0.6431], ["O", 0.3587, 0.4427, 0.7768], ["Ga", 0.5085, 0.6921, 0.6649], ["O", 0.1578, 0.3539, 0.9604], ["Dy", 0.7995, 0.6665, 0.7259], ["O", 0.1359, 0.1296, 0.6914], ["O", 0.8048, 0.04, 0.7054], ["O", 0.2879, 0.9149, 0.6919], ["O", 0.1526, 0.6433, 0.6812], ["O", 0.9178, 0.8903, 0.9147], ["Ga", 0.1433, 0.7454, 0.7141], ["Dy", 0.8161, 0.8036, 0.813], ["Ga", 0.0298, 0.9809, 0.7622], ["O", 0.1834, 0.3644, 0.641], ["O", 0.6573, 0.1726, 0.6848], ["O", 0.4945, 0.0112, 0.9615], ["O", 0.4088, 0.8783, 0.8629], ["Dy", 0.1462, 0.063, 0.926], ["O", 0.8444, 0.646, 0.6389], ["Dy", 0.3665, 0.9657, 0.7599], ["O", 0.004, 0.133, 0.757], ["Ga", 0.1473, 0.4914, 0.6615], ["Ga", 0.6924, 0.5669, 0.6635], ["O", 0.9992, 0.7689, 0.6899], ["Ga", 0.0034, 0.6568, 0.6587], ["Ga", 0.777, 0.7777, 0.9384], ["O", 0.9822, 0.347, 0.6822], ["O", 0.6386, 0.8111, 0.6369], ["O", 0.0099, 0.1744, 0.9111], ["O", 0.8212, 0.1384, 0.6398], ["Ga", 0.2242, 0.6665, 0.8096], ["O", 0.0579, 0.9823, 0.8027], ["O", 0.6857, 0.843, 0.9622], ["Ga", 0.5846, 0.2396, 0.8206], ["O", 0.3539, 0.6587, 0.9618], ["O", 0.1842, 0.0004, 0.7424], ["Dy", 0.5189, 0.8543, 0.9352], ["O", 0.2263, 0.9525, 0.9003], ["Ga", 0.9901, 0.4832, 0.7552], ["Dy", 0.4368, 0.4825, 0.825], ["O", 0.8029, 0.6461, 0.9579], ["O", 0.4389, 0.225, 0.6922], ["O", 0.9887, 0.4923, 0.6391], ["O", 0.0056, 0.379, 0.8557], ["O", 0.8388, 0.2108, 0.9625], ["O", 0.6873, 0.8073, 0.8535], ["O", 0.4609, 0.9964, 0.6409], ["Dy", 0.5682, 0.9184, 0.8316], ["O", 0.5607, 0.4781, 0.8681]]}, "structure_after_r2scan": {"lattice_angstrom": [[9.567, 5.524, 0.0], [-9.567, 5.524, 0.0], [0.0, 0.0, 46.729]], "sites_fractional": [["Ga", 0.9978, 0.4971, 0.5985], ["Ga", 0.1663, 0.8287, 0.5991], ["Ga", 0.9996, 0.9934, 0.6002], ["Ga", 0.1668, 0.3353, 0.6018], ["Ga", 0.3359, 0.6674, 0.6008], ["Ga", 0.3327, 0.1642, 0.6009], ["Ga", 0.5048, 0.4984, 0.6023], ["Ga", 0.6629, 0.829, 0.5992], ["Ga", 0.496, 0.997, 0.6016], ["Ga", 0.6679, 0.3282, 0.6006], ["Ga", 0.8349, 0.6635, 0.5996], ["Ga", 0.8311, 0.1578, 0.6007], ["N", 0.1675, 0.6621, 0.5861], ["N", 0.3312, 0.9982, 0.5864], ["N", 0.1662, 0.1671, 0.588], ["N", 0.338, 0.4998, 0.588], ["N", 0.4987, 0.8341, 0.5864], ["N", 0.5014, 0.3311, 0.5876], ["N", 0.6675, 0.663, 0.5869], ["N", 0.8332, 0.9944, 0.5864], ["N", 0.6649, 0.1605, 0.587], ["N", 0.8306, 0.4948, 0.5859], ["N", 0.0002, 0.8282, 0.5857], ["N", 0.9981, 0.3286, 0.5872], ["Ga", 0.1673, 0.6664, 0.5446], ["Ga", 0.3335, 0.0001, 0.5449], ["Ga", 0.1668, 0.1672, 0.5456], ["Ga", 0.3344, 0.5002, 0.5457], ["Ga", 0.4996, 0.834, 0.5449], ["Ga", 0.5004, 0.3335, 0.5455], ["Ga", 0.6666, 0.6658, 0.545], ["Ga", 0.8334, 0.9995, 0.5449], ["Ga", 0.6662, 0.1654, 0.5453], ["Ga", 0.8326, 0.4992, 0.5445], ["Ga", 0.0, 0.8327, 0.5445], ["Ga", 0.9999, 0.3323, 0.5452], ["N", 0.0, 0.5, 0.5312], ["N", 0.1667, 0.8333, 0.5312], ["N", 0.0, 0.0, 0.5312], ["N", 0.1667, 0.3333, 0.5312], ["N", 0.3333, 0.6667, 0.5312], ["N", 0.3333, 0.1667, 0.5312], ["N", 0.5, 0.5, 0.5312], ["N", 0.6667, 0.8333, 0.5312], ["N", 0.5, 0.0, 0.5312], ["N", 0.6667, 0.3333, 0.5312], ["N", 0.8333, 0.6667, 0.5312], ["N", 0.8333, 0.1667, 0.5312], ["Ga", 0.0, 0.5, 0.4893], ["Ga", 0.1667, 0.8333, 0.4893], ["Ga", 0.0, 0.0, 0.4893], ["Ga", 0.1667, 0.3333, 0.4893], ["Ga", 0.3333, 0.6667, 0.4893], ["Ga", 0.3333, 0.1667, 0.4893], ["Ga", 0.5, 0.5, 0.4893], ["Ga", 0.6667, 0.8333, 0.4893], ["Ga", 0.5, 0.0, 0.4893], ["Ga", 0.6667, 0.3333, 0.4893], ["Ga", 0.8333, 0.6667, 0.4893], ["Ga", 0.8333, 0.1667, 0.4893], ["N", 0.1667, 0.6667, 0.4756], ["N", 0.3333, 1.0, 0.4756], ["N", 0.1667, 0.1667, 0.4756], ["N", 0.3333, 0.5, 0.4756], ["N", 0.5, 0.8333, 0.4756], ["N", 0.5, 0.3333, 0.4756], ["N", 0.6667, 0.6667, 0.4756], ["N", 0.8333, 1.0, 0.4756], ["N", 0.6667, 0.1667, 0.4756], ["N", 0.8333, 0.5, 0.4756], ["N", 0.0, 0.8333, 0.4756], ["N", 1.0, 0.3333, 0.4756], ["Ga", 0.1667, 0.6667, 0.4337], ["Ga", 0.3333, 1.0, 0.4337], ["Ga", 0.1667, 0.1667, 0.4337], ["Ga", 0.3333, 0.5, 0.4337], ["Ga", 0.5, 0.8333, 0.4337], ["Ga", 0.5, 0.3333, 0.4337], ["Ga", 0.6667, 0.6667, 0.4337], ["Ga", 0.8333, 1.0, 0.4337], ["Ga", 0.6667, 0.1667, 0.4337], ["Ga", 0.8333, 0.5, 0.4337], ["Ga", 0.0, 0.8333, 0.4337], ["Ga", 1.0, 0.3333, 0.4337], ["N", 0.0, 0.5, 0.42], ["N", 0.1667, 0.8333, 0.42], ["N", 0.0, 0.0, 0.42], ["N", 0.1667, 0.3333, 0.42], ["N", 0.3333, 0.6667, 0.42], ["N", 0.3333, 0.1667, 0.42], ["N", 0.5, 0.5, 0.42], ["N", 0.6667, 0.8333, 0.42], ["N", 0.5, 0.0, 0.42], ["N", 0.6667, 0.3333, 0.42], ["N", 0.8333, 0.6667, 0.42], ["N", 0.8333, 0.1667, 0.42], ["Ga", 0.0, 0.5, 0.3781], ["Ga", 0.1667, 0.8333, 0.3781], ["Ga", 0.0, 0.0, 0.3781], ["Ga", 0.1667, 0.3333, 0.3781], ["Ga", 0.3333, 0.6667, 0.3781], ["Ga", 0.3333, 0.1667, 0.3781], ["Ga", 0.5, 0.5, 0.3781], ["Ga", 0.6667, 0.8333, 0.3781], ["Ga", 0.5, 0.0, 0.3781], ["Ga", 0.6667, 0.3333, 0.3781], ["Ga", 0.8333, 0.6667, 0.3781], ["Ga", 0.8333, 0.1667, 0.3781], ["N", 0.1667, 0.6667, 0.3644], ["N", 0.3333, 1.0, 0.3644], ["N", 0.1667, 0.1667, 0.3644], ["N", 0.3333, 0.5, 0.3644], ["N", 0.5, 0.8333, 0.3644], ["N", 0.5, 0.3333, 0.3644], ["N", 0.6667, 0.6667, 0.3644], ["N", 0.8333, 1.0, 0.3644], ["N", 0.6667, 0.1667, 0.3644], ["N", 0.8333, 0.5, 0.3644], ["N", 0.0, 0.8333, 0.3644], ["N", 1.0, 0.3333, 0.3644], ["H", 0.3333, 1.0, 0.3426], ["H", 0.1667, 0.1667, 0.3426], ["H", 0.3333, 0.5, 0.3426], ["H", 0.5, 0.8333, 0.3426], ["H", 0.6667, 0.6667, 0.3426], ["H", 0.6667, 0.1667, 0.3426], ["H", 0.8333, 0.5, 0.3426], ["H", 0.0, 0.8333, 0.3426], ["H", 1.0, 0.3333, 0.3426], ["Ga", 0.0094, 0.5044, 0.999], ["Ga", 0.1655, 0.8375, 0.9951], ["Ga", 0.0013, 0.0081, 0.0004], ["Ga", 0.1681, 0.3368, 0.0003], ["Ga", 0.3383, 0.6715, 0.0002], ["Ga", 0.3298, 0.167, 0.9988], ["Ga", 0.5013, 0.5022, 0.007], ["Ga", 0.6733, 0.8402, 0.0008], ["Ga", 0.4992, 0.0034, 0.0009], ["Ga", 0.6696, 0.3366, 0.0005], ["Ga", 0.8338, 0.6679, 0.9974], ["Ga", 0.8317, 0.1731, 0.0004], ["N", 0.1716, 0.6749, 0.0125], ["N", 0.3296, 0.0005, 0.013], ["N", 0.1708, 0.173, 0.0142], ["N", 0.3345, 0.5025, 0.0145], ["N", 0.5042, 0.8379, 0.0136], ["N", 0.4999, 0.334, 0.0138], ["N", 0.6697, 0.6692, 0.0138], ["N", 0.8353, 0.0072, 0.0146], ["N", 0.6652, 0.1697, 0.0147], ["N", 0.8394, 0.5047, 0.0122], ["N", 0.9985, 0.8361, 0.0118], ["N", 0.0035, 0.3384, 0.0145], ["Ga", 0.1669, 0.6687, 0.0545], ["Ga", 0.3317, 0.9991, 0.0547], ["Ga", 0.1675, 0.1676, 0.0555], ["Ga", 0.3315, 0.4999, 0.0564], ["Ga", 0.5006, 0.8343, 0.0554], ["Ga", 0.4995, 0.3311, 0.056], ["Ga", 0.6693, 0.6688, 0.0561], ["Ga", 0.8343, 0.0017, 0.0557], ["Ga", 0.6667, 0.1666, 0.0558], ["Ga", 0.835, 0.5012, 0.0547], ["Ga", 0.0006, 0.8338, 0.0542], ["Ga", 0.0002, 0.3341, 0.0556], ["N", 0.0, 0.5, 0.0693], ["N", 0.1667, 0.8333, 0.0693], ["N", 0.0, 0.0, 0.0693], ["N", 0.1667, 0.3333, 0.0693], ["N", 0.3333, 0.6667, 0.0693], ["N", 0.3333, 0.1667, 0.0693], ["N", 0.5, 0.5, 0.0693], ["N", 0.6667, 0.8333, 0.0693], ["N", 0.5, 0.0, 0.0693], ["N", 0.6667, 0.3333, 0.0693], ["N", 0.8333, 0.6667, 0.0693], ["N", 0.8333, 0.1667, 0.0693], ["Ga", 0.0, 0.5, 0.1112], ["Ga", 0.1667, 0.8333, 0.1112], ["Ga", 0.0, 0.0, 0.1112], ["Ga", 0.1667, 0.3333, 0.1112], ["Ga", 0.3333, 0.6667, 0.1112], ["Ga", 0.3333, 0.1667, 0.1112], ["Ga", 0.5, 0.5, 0.1112], ["Ga", 0.6667, 0.8333, 0.1112], ["Ga", 0.5, 0.0, 0.1112], ["Ga", 0.6667, 0.3333, 0.1112], ["Ga", 0.8333, 0.6667, 0.1112], ["Ga", 0.8333, 0.1667, 0.1112], ["N", 0.1667, 0.6667, 0.1249], ["N", 0.3333, 1.0, 0.1249], ["N", 0.1667, 0.1667, 0.1249], ["N", 0.3333, 0.5, 0.1249], ["N", 0.5, 0.8333, 0.1249], ["N", 0.5, 0.3333, 0.1249], ["N", 0.6667, 0.6667, 0.1249], ["N", 0.8333, 1.0, 0.1249], ["N", 0.6667, 0.1667, 0.1249], ["N", 0.8333, 0.5, 0.1249], ["N", 0.0, 0.8333, 0.1249], ["N", 1.0, 0.3333, 0.1249], ["Ga", 0.1667, 0.6667, 0.1667], ["Ga", 0.3333, 1.0, 0.1667], ["Ga", 0.1667, 0.1667, 0.1667], ["Ga", 0.3333, 0.5, 0.1667], ["Ga", 0.5, 0.8333, 0.1667], ["Ga", 0.5, 0.3333, 0.1667], ["Ga", 0.6667, 0.6667, 0.1667], ["Ga", 0.8333, 1.0, 0.1667], ["Ga", 0.6667, 0.1667, 0.1667], ["Ga", 0.8333, 0.5, 0.1667], ["Ga", 0.0, 0.8333, 0.1667], ["Ga", 1.0, 0.3333, 0.1667], ["N", 0.0, 0.5, 0.1804], ["N", 0.1667, 0.8333, 0.1804], ["N", 0.0, 0.0, 0.1804], ["N", 0.1667, 0.3333, 0.1804], ["N", 0.3333, 0.6667, 0.1804], ["N", 0.3333, 0.1667, 0.1804], ["N", 0.5, 0.5, 0.1804], ["N", 0.6667, 0.8333, 0.1804], ["N", 0.5, 0.0, 0.1804], ["N", 0.6667, 0.3333, 0.1804], ["N", 0.8333, 0.6667, 0.1804], ["N", 0.8333, 0.1667, 0.1804], ["Ga", 0.0, 0.5, 0.2223], ["Ga", 0.1667, 0.8333, 0.2223], ["Ga", 0.0, 0.0, 0.2223], ["Ga", 0.1667, 0.3333, 0.2223], ["Ga", 0.3333, 0.6667, 0.2223], ["Ga", 0.3333, 0.1667, 0.2223], ["Ga", 0.5, 0.5, 0.2223], ["Ga", 0.6667, 0.8333, 0.2223], ["Ga", 0.5, 0.0, 0.2223], ["Ga", 0.6667, 0.3333, 0.2223], ["Ga", 0.8333, 0.6667, 0.2223], ["Ga", 0.8333, 0.1667, 0.2223], ["N", 0.1667, 0.6667, 0.236], ["N", 0.3333, 1.0, 0.236], ["N", 0.1667, 0.1667, 0.236], ["N", 0.3333, 0.5, 0.236], ["N", 0.5, 0.8333, 0.236], ["N", 0.5, 0.3333, 0.236], ["N", 0.6667, 0.6667, 0.236], ["N", 0.8333, 1.0, 0.236], ["N", 0.6667, 0.1667, 0.236], ["N", 0.8333, 0.5, 0.236], ["N", 0.0, 0.8333, 0.236], ["N", 1.0, 0.3333, 0.236], ["H", 0.3333, 1.0, 0.2578], ["H", 0.1667, 0.1667, 0.2578], ["H", 0.3333, 0.5, 0.2578], ["H", 0.5, 0.8333, 0.2578], ["H", 0.6667, 0.6667, 0.2578], ["H", 0.6667, 0.1667, 0.2578], ["H", 0.8333, 0.5, 0.2578], ["H", 0.0, 0.8333, 0.2578], ["H", 1.0, 0.3333, 0.2578], ["O", 0.3463, 0.684, 0.6403], ["Ga", 0.671, 0.1761, 0.8886], ["O", 0.3398, 0.1671, 0.6408], ["Ga", 0.3097, 0.1823, 0.7259], ["O", 0.4984, 0.3233, 0.809], ["O", 0.2811, 0.3295, 0.7195], ["O", 0.287, 0.7534, 0.7393], ["O", 0.8307, 0.3082, 0.7489], ["Ga", 0.3463, 0.9905, 0.8696], ["O", 0.1691, 0.6521, 0.848], ["O", 0.148, 0.852, 0.9563], ["O", 0.5271, 0.2004, 0.91], ["Dy", 0.145, 0.3173, 0.8771], ["O", 0.3117, 0.7598, 0.9136], ["Ga", 0.1409, 0.1042, 0.8345], ["Ga", 0.8056, 0.2705, 0.6607], ["O", 0.5001, 0.8383, 0.6852], ["Ga", 0.555, 0.7139, 0.7802], ["O", 0.7286, 0.4763, 0.6925], ["O", 0.9085, 0.1976, 0.8015], ["O", 0.2368, 0.8249, 0.797], ["O", 0.2191, 0.2938, 0.8281], ["O", 0.1609, 0.812, 0.6386], ["O", 0.7973, 0.363, 0.8943], ["O", 0.2317, 0.0036, 0.8421], ["Ga", 0.5796, 0.6495, 0.8773], ["O", 0.695, 0.7156, 0.684], ["Ga", 0.1572, 0.7821, 0.9209], ["O", 0.0368, 0.5217, 0.9592], ["O", 0.9867, 0.6215, 0.7367], ["O", 0.5755, 0.0446, 0.7391], ["Dy", 0.0255, 0.2281, 0.7141], ["O", 0.6555, 0.3328, 0.9615], ["O", 0.5079, 0.1705, 0.859], ["O", 0.7316, 0.1023, 0.8559], ["O", 0.6901, 0.8946, 0.7931], ["O", 0.8767, 0.8105, 0.7628], ["Ga", 0.5021, 0.1637, 0.6602], ["Dy", 0.9384, 0.5289, 0.8606], ["O", 0.7709, 0.3549, 0.8295], ["Dy", 0.8273, 0.983, 0.8868], ["O", 0.338, 0.1675, 0.9593], ["O", 0.3974, 0.5903, 0.8645], ["Dy", 0.828, 0.9518, 0.665], ["O", 0.0009, 0.0792, 0.8575], ["Ga", 0.9863, 0.1964, 0.9482], ["O", 0.669, 0.3038, 0.6404], ["Ga", 0.4734, 0.295, 0.8838], ["O", 0.4107, 0.6926, 0.8066], ["Dy", 0.3419, 0.5745, 0.7295], ["Ga", 0.862, 0.2519, 0.8338], ["O", 0.0892, 0.5061, 0.7913], ["Ga", 0.3411, 0.8255, 0.6634], ["O", 0.5537, 0.6986, 0.7426], ["Dy", 0.7651, 0.0907, 0.7671], ["O", 0.2912, 0.2368, 0.8911], ["O", 0.3709, 0.5463, 0.6846], ["Ga", 0.2911, 0.6707, 0.8781], ["Dy", 0.3253, 0.3361, 0.6713], ["O", 0.6601, 0.4776, 0.7495], ["O", 0.6305, 0.738, 0.9116], ["Ga", 0.5055, 0.3898, 0.772], ["O", 0.1884, 0.496, 0.9043], ["Ga", 0.1179, 0.8471, 0.8203], ["Ga", 0.6175, 0.9979, 0.7044], ["Ga", 0.5011, 0.1714, 0.9481], ["O", 0.4493, 0.2134, 0.7524], ["Dy", 0.8498, 0.4779, 0.9345], ["O", 0.5654, 0.0738, 0.8005], ["O", 0.9998, 0.6382, 0.9043], ["Ga", 0.1976, 0.5245, 0.9426], ["Dy", 0.6508, 0.3009, 0.7248], ["O", 0.6677, 0.029, 0.9083], ["Dy", 0.16, 0.9809, 0.6685], ["O", 0.6225, 0.616, 0.8011], ["O", 0.9476, 0.7121, 0.8319], ["O", 0.0156, 0.0552, 0.9628], ["O", 0.9931, 0.9654, 0.6386], ["O", 0.118, 0.4215, 0.7414], ["Dy", 0.126, 0.3241, 0.7852], ["O", 0.5236, 0.5004, 0.643], ["O", 0.3644, 0.4363, 0.7769], ["Ga", 0.5158, 0.6954, 0.6651], ["O", 0.1608, 0.3524, 0.9605], ["Dy", 0.8005, 0.6639, 0.7258], ["O", 0.1099, 0.1262, 0.6874], ["O", 0.8022, 0.0386, 0.7072], ["O", 0.2882, 0.9086, 0.6924], ["O", 0.1555, 0.6387, 0.6808], ["O", 0.9229, 0.8896, 0.9144], ["Ga", 0.1478, 0.7407, 0.714], ["Dy", 0.8184, 0.7942, 0.8122], ["Ga", 0.0339, 0.9787, 0.7623], ["O", 0.1806, 0.3676, 0.6414], ["O", 0.6485, 0.1653, 0.6854], ["O", 0.4981, 0.0109, 0.9613], ["O", 0.4111, 0.871, 0.8622], ["Dy", 0.1496, 0.0624, 0.9252], ["O", 0.8441, 0.6428, 0.639], ["Dy", 0.3704, 0.9614, 0.7605], ["O", 0.0051, 0.1286, 0.7567], ["Ga", 0.1247, 0.4787, 0.661], ["Ga", 0.693, 0.566, 0.6639], ["O", 0.001, 0.7669, 0.6901], ["Ga", 0.0068, 0.6623, 0.6582], ["Ga", 0.7811, 0.7788, 0.9382], ["O", 0.9678, 0.3425, 0.6825], ["O", 0.6496, 0.8176, 0.638], ["O", 0.0129, 0.1725, 0.9109], ["O", 0.8222, 0.1354, 0.6401], ["Ga", 0.2275, 0.6602, 0.8098], ["O", 0.0623, 0.9781, 0.8028], ["O", 0.6875, 0.8421, 0.9621], ["Ga", 0.5873, 0.231, 0.8208], ["O", 0.355, 0.6578, 0.9617], ["O", 0.1915, 0.0051, 0.7425], ["Dy", 0.5222, 0.855, 0.9348], ["O", 0.2318, 0.9506, 0.9006], ["Ga", 0.9949, 0.4798, 0.755], ["Dy", 0.437, 0.4768, 0.826], ["O", 0.8047, 0.6452, 0.9577], ["O", 0.4267, 0.2136, 0.6927], ["O", 0.9897, 0.4976, 0.6383], ["O", 0.009, 0.3739, 0.8548], ["O", 0.8405, 0.2049, 0.9621], ["O", 0.6932, 0.8037, 0.8528], ["O", 0.4615, 0.9955, 0.6411], ["Dy", 0.5731, 0.9143, 0.831], ["O", 0.5648, 0.4755, 0.8685]]}, "definitions": "The barrier for holes is the channel's valence edge less the insulator's, and that for electrons is the insulator's conduction edge less the channel's. By our own rule, the glass's valence edge passes over one filled level for every 20 anions, which in oxides usually puts it 0.2 to 0.7 eV under the highest, and with nitrogen can put it further. Its conduction edge passes over up to as many empty levels that are spread over fewer than ten atoms.", "run_times": ["r²SCAN and HSE06 on the channel's crystal in our DFT code (4 atoms): 11 s on 16 vCPUs (Intel Xeon).", "melt, quench and vibrations of the glass with PET-MAD, 6 runs (110 atoms): 1,735 to 2,980 s each on 4 vCPUs (AMD EPYC).", "r²SCAN relaxation of the glass in our DFT code, 6 runs (110 atoms): 299 to 1,157 s each on 16 vCPUs (Intel Xeon).", "levels of the glass in our DFT code, once with HSE06 and twice with dielectric-dependent PBE0, 6 runs (110 atoms): 525 to 899 s each on 16 vCPUs (Intel Xeon).", "melt and quench of the insulator on the channel with PET-MAD, 10 runs (297 atoms): 724 to 2,977 s each on 16 vCPUs (AMD EPYC, Intel Xeon).", "r²SCAN relaxation of the stack in our DFT code, 10 runs (387 atoms): 393 to 1,155 s each on 16 vCPUs (Intel Xeon)."]}